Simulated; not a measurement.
{"formula": "ScZr3", "space_group": "Pmmn", "property": "orbital make-up of the electronic states", "method": {"name": "r²SCAN, with Löwdin's projections of the states", "program": "our DFT code", "known_error": "In our tests on 61 crystals, our DFT code and VASP agreed within 0.05 eV on a centre and 1 point on a share nine times in ten, but another choice of orbitals often changes a share by 10 to 60% of itself, and typically moves a centre by 0.1 eV, or by 0.3 for an early metal's d and 0.7 for a metal's p."}, "notes": ["Our DFT code projects the states on free atoms' orbitals, made orthogonal by Löwdin's method, and our own script averages over energy, so counts and shares are approximate.", "A shell's centre is the mean energy of the middle 80% of its filled states, over all its element's atoms, and its marks are the means around their 10% and 90% points. Its count includes its share of the bonds, so a formally empty shell has one too.", "Energies are from the Fermi level, and states are counted down to −17 eV. A shell may have gaps between its marks, so its centre is a mean and needn't be a level. Weight in a distant band can pull a mark far out, and the centre too.", "Densities of states are of both spins, and are converged to about 5%, except beside narrow peaks and in dips. Those at the Fermi level are averaged over about 0.1 eV, so beside a steep edge they take in its tail.", "The rest of the states lies in shells that aren't named, such as most elements' outer s, or in no orbital, as between the atoms. Most metals' empty p shells aren't projected on, so their neighbours' counts and shares take in part of that weight.", "The d shell of Sc is wide enough to take in part of the neighbours' states, so its weight in the filled states and at the Fermi level can be too high."], "values": {"filled_shells": {"Sc 3d": {"electrons_per_atom": 1.8, "centre_eV": -1.17, "lower_mark_eV": -2.4, "upper_mark_eV": -0.2}, "Zr 4d": {"electrons_per_atom": 3.1, "centre_eV": -1.26, "lower_mark_eV": -2.5, "upper_mark_eV": -0.3}}, "states_at_the_fermi_level_per_eV_per_atom": 0.71, "mean_states_per_eV_per_atom_in_ranges_from_the_fermi_level": {"−1.5 to 0 eV": 1.24, "−0.3 to 0 eV": 0.98, "0 to 0.3 eV": 0.7, "0 to 1.5 eV": 1.36}, "shares_at_the_fermi_level_percent": {"Zr 4d": 70, "Sc 3d": 18, "the rest": 12}, "states_at_the_fermi_level_per_eV_per_atom_of_its_element": {"Sc 3d": 0.52, "Zr 4d": 0.67}}, "structure": {"origin_choice": 2, "cell": {"a": 5.121, "b": 6.518, "c": 5.65}, "sites": [["Sc", "2a", 0.25, 0.25, 0.1648], ["Zr", "2b", 0.25, 0.75, 0.1669], ["Zr", "4e", 0.25, 0.0013, 0.6674]], "relaxed_in": "r²SCAN", "starting_structure": "a calculated one from the Open Quantum Materials Database"}, "ground_state": {"method": "r²SCAN", "program": "our DFT code", "energy_above_hull_meV_per_atom": 10, "magnetic_order": "none"}, "notes_on_the_results": {"notes": ["Within 1.5 eV of the Fermi level the density of states, per eV and atom and averaged over about 0.1 eV, is highest (1.86) at +1.25 eV. Within 1.5 eV of the Fermi level it is lowest (0.69) at +0.05 eV."]}, "run_times": {"this_property": ["Our DFT code, r²SCAN single point with density of states (8 atoms, 294 k-points, 1,560-point k-mesh for the density of states): 21 s on 16 vCPUs (AMD EPYC)."]}}